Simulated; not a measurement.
{"formula": "BaMg5Ga3", "space_group": "Cmcm", "property": "relaxed structure and formation energy", "method": {"name": "r²SCAN", "program": "dft", "known_error": "On alloys and other crystals with few anions or none in our tests, it missed measured formation enthalpies by 0.05 eV per atom and volumes by 1.5% on average. Its competing phases and elements may have used any of our builds. Put on one zero, their energies agreed within 0.13 meV per atom in nine of ten, but about one magnetic run in fifty ended in another state."}, "notes": ["A learned potential took the relaxation's first steps, and DFT finished it. No distortion of lower symmetry was looked for, except any that an order of spins or orbitals brings, so the crystal may be unstable against one.", "The hull is built from a list of measured and predicted phases of these elements, in the same method. Most of those were relaxed by a learned potential and then loosely by DFT, which in a few left the potential's cell as it was.", "The states at the Fermi level are averaged over about 0.1 eV.", "A label such as Mg1 counts that element's sites, in the structure's order.", "The formation energy is relative to bcc Ba, hcp Mg and α-Ga.", "Our list of phases has no other structure of this formula, so none was compared."], "structure": {"cell": {"a": 4.437, "b": 14.345, "c": 13.779}, "sites": [["Ba", "4c", 0, 0.1622, 0.25], ["Mg", "4a", 0, 0, 0], ["Mg", "8f", 0, 0.1954, 0.5609], ["Mg", "8f", 0, 0.4417, 0.1447], ["Ga", "4c", 0, 0.8785, 0.25], ["Ga", "8f", 0, 0.3857, 0.5513]], "relaxed_in": "r²SCAN", "before_relaxation": {"source": "a calculated one from the Alexandria database", "space_group": "Cmcm", "cell": {"a": 4.487, "b": 14.391, "c": 13.832}, "sites": [["Ba", "4c", 0, 0.161, 0.25], ["Mg", "4a", 0, 0, 0], ["Mg", "8f", 0, 0.1961, 0.5593], ["Mg", "8f", 0, 0.4383, 0.1447], ["Ga", "4c", 0, 0.8759, 0.25], ["Ga", "8f", 0, 0.3873, 0.555]]}}, "values": {"formation_energy_eV_per_atom": -0.255, "energy_above_hull_meV_per_atom": 24, "cohesive_energy_eV_per_atom": 2.38, "band_gap_eV": 0.0, "states_at_fermi_level_per_eV_per_atom": 0.39, "unenhanced_sommerfeld_coefficient_mJ_per_K2_per_mol_of_atoms": 0.93, "density_g_per_cm3": 3.54, "volume_Å3_per_atom": 24.36, "magnetic_order": "none", "dimensions_of_bonding": 3, "is_polar": false, "nearest_neighbours_Å": {"Mg–Ga": 2.73, "Ba–Ga": 3.59}, "neighbours": {"Ba": "7 Ga (4 at 3.59, 2 at 3.81 and 1 at 4.07 Å), 14 Mg at 3.99 to 4.31 Å and 2 Ba at 4.44 Å", "Mg1": "4 Ga at 2.85 Å and 6 Mg (2 at 2.93 and 4 at 3.10 Å)", "Mg2": "4 Ga (1 at 2.73, 1 at 2.81 and 2 at 2.94 Å), 5 Mg (1 at 2.93, 2 at 3.18 and 2 at 3.19 Å) and 2 Ba at 3.99 Å", "Mg3": "4 Ga (1 at 2.79, 2 at 2.80 and 1 at 2.82 Å), 5 Mg (1 at 2.90, 2 at 3.10 and 2 at 3.18 Å) and 2 Ba at 4.13 Å", "Ga1": "6 Mg (4 at 2.80 and 2 at 2.81 Å) and 3 Ba (2 at 3.81 and 1 at 4.07 Å) [2 more Mg at 3.86 Å]", "Ga2": "7 Mg at 2.73 to 2.94 Å, 1 Ga at 3.57 Å and 2 Ba at 3.59 Å"}, "lowest_mixture_of_other_formulas": [{"formula": "BaMg6Ga4", "space_group": "P-6m2", "share_of_atoms": 0.611, "formation_energy_eV_per_atom": -0.27, "structure_is_from": "OQMD"}, {"formula": "BaMg5Ga2", "space_group": "Immm", "share_of_atoms": 0.296, "formation_energy_eV_per_atom": -0.261, "structure_is_from": "OQMD"}, {"formula": "BaMg2Ga2", "space_group": "I4/mmm", "share_of_atoms": 0.093, "formation_energy_eV_per_atom": -0.389, "structure_is_from": "OQMD"}], "energy_above_that_mixture_meV_per_atom": 24}, "notes_on_the_results": {"notes": ["The relaxed crystal is itself among the listed phases, one from Alexandria.", "No lower state came from starting with parallel or opposed spins."]}, "run_times": {"relaxation_and_ground_state": ["The learned potential PET-MAD, first guess at the structure, which DFT may not use (18 atoms): 16 s on 4 vCPUs (AMD EPYC).", "r²SCAN single point, 12 runs: from 11 s (18 atoms, 96 k-points, light settings) to 2.0 min (36 atoms, 48 k-points, spin-polarised, light settings) on 4 vCPUs, summing to 11 min.", "r²SCAN relaxation (18 atoms, 96 k-points, 5 steps): 41 s on 4 vCPUs (AMD EPYC 9R45).", "r²SCAN single point with band energies (18 atoms, 96 k-points, bands at 118 k-points): 3.9 min on 4 vCPUs (AMD EPYC 7R43).", "Together these used 64 vCPU-minutes."]}}